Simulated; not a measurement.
{"formula": "NdOs4Sb12", "space_group": "Im-3", "property": "plasma frequency and Fermi velocity", "method": {"name": "r²SCAN", "program": "Our DFT code and BoltzTraP2 26.3.1", "known_error": "In our tests on 28 metals, its plasma frequencies missed the measured ones by 13% in the median and were mostly too high, most of all in the magnets Fe and FeSn, at 1.7 and 2.6 times the measured."}, "notes": ["BoltzTraP2 interpolated the bands from 213 irreducible k-points. The sums over the Fermi surface are at 300 K, without spin–orbit coupling. The plasma frequency is Drude's, unscreened. All electrons are taken to have one mean free path λ, which isn't calculated. Correlations that make electrons heavier are left out.", "The remaining notes are on the crystal's structure and ground state.", "Nd is calculated as trivalent, with its 4f electrons held in the core, so their moment and levels are left out. Its PAW file is pslibrary's, regenerated with an added f projector that was set by agreement with VASP.", "The ground state's values with spin–orbit coupling are our DFT code's without it, plus the changes that VASP finds in r²SCAN, since our DFT code can't add it with our PAW files that hold 4f electrons in the core."], "structure": {"cell": {"a": 9.362}, "sites": [["Nd", "2a", 0, 0, 0], ["Os", "8c", 0.25, 0.25, 0.25], ["Sb", "24g", 0, 0.1565, 0.3396]], "relaxed_in": "r²SCAN", "starting_structure": "a calculated one from the Materials Project"}, "values": {"plasma_frequency_eV": 1.96, "rms_fermi_velocity_1e5_m_per_s": 2.41, "resistivity_times_mean_free_path_1e-16_ohm_m2": 35.9}, "ground_state": {"method": "r²SCAN", "program": "our DFT code", "energy_above_hull_meV_per_atom": 0, "magnetic_order_without_4f_moments": "none"}, "notes_on_the_results": {"notes": ["On their own k-mesh, these sums have 0.61 states per eV and atom at the Fermi level.", "The remaining notes are on the crystal's structure and ground state.", "The ground state's Fermi level lies about 0.6 eV below a gap of about 0.4 eV, with 1 hole between them for every 17 atoms."]}, "run_times": {"this_property": ["Our DFT code, r²SCAN single point with band energies, 7 runs (17 atoms, 5×5×5 k-mesh): from 10 s (bands at 18 k-points) to 51 s (bands at 320 k-points) on 16 vCPUs (AMD EPYC), summing to 3.5 min.", "BoltzTraP2, band interpolation and Boltzmann transport, 4 runs (17 atoms): from 2 s (7 bands, 35 irreducible k-points) to 3 s (7 bands, 213 irreducible k-points) on 4 vCPUs (AMD EPYC), summing to 11 s.", "Together these used 56 vCPU-minutes."]}}